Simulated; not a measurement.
{"film": "amorphous InGaZnO₄", "defect": "one H in an oxygen vacancy", "method": "Plane-wave PAW DFT in VASP 6.6.1, with the potentials In_d, Ga_d_GW, Zn, O and H, at 450 eV, in a periodic amorphous cell of about 72 metal atoms, made self-consistent at the one k-point (¼, ¼, ¼). Each run begins with a rough one in PBEsol, which in a charged cell gives a BRMIX warning, as it starts from neutral atoms. Every run is a single point at a structure that r²SCAN relaxed in our DFT code, in a cell that a learned potential had quenched. A defect's structure is a minimum from a search about one site. It needn't be the lowest there, nor its charge the stable one. The cell has one defect for about 100 O, and a uniform background cancels any charge. Its O are matched to the perfect film's by the least movement, which also names any vacant site, and a distance from the defect is from the nearest of that site and its H. r²SCAN and LAK are meta-GGAs, and HSE06 is a screened hybrid. A quadrupole coupling, as NMR sees it, is C_Q = eQV_zz/h, where V_zz is the largest principal value in size of the electric field gradient at the nucleus, with the atoms at rest and no spin. η is that tensor's asymmetry, from 0 to 1, and near 1 the sign of C_Q means little. Q is 2.85783 for ²H, −25.58 for ¹⁷O, 772 for ¹¹⁵In, 107 for ⁷¹Ga and 122 for ⁶⁷Zn, in mb (Pyykkö, Mol. Phys. 116, 1328, 2018), the last good to 8%. The cores are frozen, so their polarisation is left out. The atoms described are any H, any hydroxyl's O, the nearest metal to any H on metal and, where electrons are trapped, the nearby metal or pair of metals whose spheres gain most s electrons in r²SCAN. Beside an H, those must also match the metals that hold the electrons in our DFT code. If that leaves no O or no metal, the most changed one is added, which is that within 4 Å whose 1s level the defect moves most, up or down. In, Ga and Zn count as bonded to O within 2.65, 2.35 and 2.5 Å, and to H within 2.45, 2.2 and 2.25, and H to O within 1.3.", "film's_making": "The film is modelled by 8 cubic, periodic and stoichiometric cells of 168 atoms, with no surface and no hydrogen of their own. A learned potential cooled each from a melt, at 10 K/ps from 1,900 to 700 K, at no pressure. r²SCAN relaxed the cells to zero pressure, though a cube keeps a shear stress of about 1 GPa, and aged them: it put a vacancy (neutral, and +2) or a proton at each O, or a hydride beside each metal atom, relaxed, undid that and relaxed again, and kept any form that was over 0.04 eV lower with no O–O or metal–metal bond. A wider search can still find lower ones. A sputtered or ALD film isn't made so, and its structure may differ.", "known_errors": "Against PySCF's r²SCAN with all electrons in 11 small molecules, the gradients at In, Ga and Zn were on average 10 to 12% too small with the usual potentials, and 2 to 4% with semicore ones, which free the next s and p shells. With either they were about 4% too small at O, and 3% too large at H. In four cells of amorphous InGaZnO₄, semicore potentials raised In's by 10%, Ga's by 9% and Zn's by 4%. No value here is corrected for that. In five defects' cells with the usual potentials, a cutoff of 600 eV or four k-points moved an element's in r²SCAN by under 1% on average. No larger cell was tried, and no second code has repeated a film.", "lab_check": "Against seven measured couplings of Zn, Ga and O in crystalline oxides and hydroxides, r²SCAN's median miss was 20%, which misses our bar of 15%, LAK's 20% and HSE06's 18%. r²SCAN's were 20 to 26% too small at three Ga, 43% at the one Zn, and up to 17% too large at three O. With semicore potentials, which we tried afterwards, its median miss was 18%. We found none at In or H, or in a film.", "series": "Quadrupole couplings: single H atoms in oxygen vacancies in amorphous InGaZnO₄", "cell": {"name": "cell 8, site 155, from a later search", "atoms_with_no_defect": "In24 Ga24 Zn24 O96", "side_Å": 12.92, "film's_density_g/cm³": 5.84}, "charge": "−1", "hydrogen_is": "H on metal", "metals_about_the_vacant_site_in_the_perfect_film": "In3Zn", "atoms_within_4_Å_of_the_defect_or_described_below,_by_their_numbers_in_this_cell,_xyz_in_Å": "the vacant site: 0.54 0.23 -0.67; H 167: 0.00 0.00 0.00; Zn 65: -0.17 0.65 1.55; In 8: -1.53 -0.87 -0.50; In 21: 0.13 0.97 -2.54; In 23: 2.30 -0.81 -1.03; O 112: 1.75 -0.16 1.89; O 108: -2.08 -0.33 1.52; O 115: -1.81 1.20 -1.58; O 160: -0.30 -2.56 -0.91; O 96: -0.66 2.47 0.96; O 118: -0.75 -0.94 -2.81; O 150: 0.48 2.94 -1.65; Zn 67: 1.06 3.06 0.29; O 89: 2.84 2.27 0.81; Ga 31: 0.22 -2.54 -2.73; O 155: 1.74 0.79 -3.98; Zn 69: -1.68 3.05 -0.79; O 104: -0.17 0.36 3.57; O 102: 2.13 -2.38 -2.69; Zn 68: 3.94 1.74 -0.75; O 154: 3.25 -2.18 0.19; In 10: 1.06 -1.63 3.20; O 106: 4.14 0.04 -1.93; Ga 41: 2.93 1.17 2.28; O 91: 0.67 -3.36 1.85; O 94: -3.30 -1.79 -1.13", "about_this_form": ["A wider search in r²SCAN has since found a lower form at this site and charge.", "In r²SCAN this form's highest filled level lies over the conduction edge or within 0.3 eV of it, so in a larger cell the band may take its electrons.", "Its H is bonded as at charge +1, and metals nearby trap the two further electrons. Except in Ga-rich films with no In, such forms nearly always lie over their site's form at +1 in HSE06, even with the Fermi level at the conduction edge."], "nuclei": [{"nucleus": "²H of atom 167", "is": "an H on metal", "neighbours_(and_how_many_O_each_metal_has)": "Zn at 1.69 Å (4 O), In at 1.83 Å (5 O); nearest O at 2.58 and 2.60 Å", "C_Q_MHz": {"r²SCAN": 0.048, "LAK": 0.049, "HSE06": 0.05}, "η": {"r²SCAN": 0.74, "LAK": 0.74, "HSE06": 0.71}}, {"nucleus": "¹⁷O of atom 108", "is": "the most changed O within 4 Å", "neighbours_(and_how_many_O_each_metal_has)": "Zn at 2.03 Å (4 O), Zn at 2.14 Å (4 O), In at 2.16 Å (5 O), In at 2.18 Å (6 O)", "from_the_defect_Å": 2.6, "in_the_perfect_film": "Zn at 2.06 Å (5 O), Zn at 2.07 Å (4 O), In at 2.12 Å (6 O), In at 2.31 Å (6 O)", "moved_from_there_Å": 0.33, "in_the_perfect_film_in_r²SCAN": {"C_Q_MHz": 3.76, "η": 0.6}, "C_Q_MHz": {"r²SCAN": -3.37, "LAK": -3.12, "HSE06": -3.64}, "η": {"r²SCAN": 0.71, "LAK": 0.7, "HSE06": 0.69}}, {"nucleus": "⁶⁷Zn of atom 65", "is": "the nearest metal to an H on metal", "neighbours": "O at 1.98, 2.04, 2.11 and 2.14 Å; H at 1.69 Å; nearest metal In at 2.89 Å", "from_the_defect_Å": 1.69, "in_the_perfect_film": "O at 1.97, 2.04, 2.06, 2.16 and 2.17 Å; nearest metal Zn at 2.86 Å", "moved_from_there_Å": 0.25, "in_the_perfect_film_in_r²SCAN": {"C_Q_MHz": -14.7, "η": 0.72}, "C_Q_MHz": {"r²SCAN": 13.0, "LAK": 13.6, "HSE06": 13.3}, "η": {"r²SCAN": 0.84, "LAK": 0.84, "HSE06": 0.83}}, {"nucleus": "¹¹⁵In of atom 23", "is": "a metal with a share of the trapped electrons", "neighbours": "O at 2.07, 2.22 and 2.28 Å; nearest metal Zn at 3.05 Å", "from_the_defect_Å": 2.08, "in_the_perfect_film": "O at 2.00, 2.06, 2.13 and 2.22 Å; nearest metal Ga at 3.20 Å", "moved_from_there_Å": 0.36, "s_electrons_gained_in_r²SCAN": 0.22, "in_the_perfect_film_in_r²SCAN": {"C_Q_MHz": -340, "η": 0.55}, "C_Q_MHz": {"r²SCAN": -351, "LAK": -369, "HSE06": -385}, "η": {"r²SCAN": 0.36, "LAK": 0.35, "HSE06": 0.36}}], "other_atoms_within_4_Å": {"columns": "the atom (and its neighbours), its distance from the defect in Å, C_Q in MHz in the perfect film in r²SCAN, the same here in r²SCAN, LAK and HSE06, and η here in r²SCAN", "rows": ["In 8 (5 O and 1 H, was 6 O) 1.83 140 -280 -281 -295 0.87", "In 21 (5 O, was 6 O) 2.05 126 188 176 186 0.14", "O 112 (InGaZn) 2.58 3.48 4.50 4.26 4.71 0.72", "O 115 (In3Zn) 2.69 -1.91 2.25 2.06 2.38 0.70", "O 160 (In2Ga) 2.73 2.89 4.07 3.77 4.34 0.26", "O 96 (Zn4) 2.74 3.42 3.60 3.40 3.70 0.12", "O 118 (In2Ga2) 2.76 2.43 3.16 3.02 3.28 0.36", "O 150 (InGaZn2) 2.88 3.81 3.55 3.30 3.78 0.43", "Zn 67 (4 O) 3.03 -14.0 -15.4 -15.7 -16.0 0.79", "O 89 (GaZn3) 3.40 -2.44 -2.07 -2.00 -2.15 0.89", "Ga 31 (4 O, was 5 O) 3.47 -21.9 -24.4 -24.8 -25.3 0.75", "O 155 (In2Ga2) 3.56 1.74 1.77 1.63 1.94 0.63", "Zn 69 (5 O) 3.57 30.7 27.8 28.5 28.3 0.74", "O 104 (In2Zn2) 3.60 -2.57 -2.73 -2.56 -2.82 0.17", "O 102 (In2GaZn) 3.66 -2.94 -3.58 -3.38 -3.78 0.04", "Zn 68 (4 O) 3.71 18.7 23.6 24.1 23.7 0.45", "O 154 (In2Zn) 3.73 5.11 4.85 4.48 5.03 0.59", "In 10 (6 O) 3.74 206 -196 -195 -206 0.89", "O 106 (InGaZn) 3.82 -4.22 -3.58 -3.50 -3.76 0.10", "Ga 41 (4 O) 3.89 11.1 10.4 10.5 11.0 0.58", "O 91 (In4) 3.90 2.69 3.14 2.90 3.37 0.72", "O 94 (InGaZn) 3.93 3.36 3.51 3.24 3.70 0.50"]}, "run_times": ["r²SCAN ground state, with core levels and field gradients, in VASP, 2 runs (168 atoms): 492 to 716 s each on 16 vCPUs (AMD EPYC).", "LAK ground state, with core levels and field gradients, in VASP (168 atoms): 803 s on 16 vCPUs (Intel Xeon).", "HSE06 ground state, with core levels and field gradients, in VASP (168 atoms): 3,666 s on 16 vCPUs (AMD EPYC)."]}